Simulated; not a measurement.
{"formula": "LaPd2Al4", "space_group": "Pnma", "property": "relaxed structure and formation energy", "method": {"name": "r²SCAN", "program": "dft", "known_error": "On alloys and other crystals with few anions or none in our tests, it missed measured formation enthalpies by 0.05 eV per atom and volumes by 1.5% on average. Its competing phases and elements may have used any of our builds. Put on one zero, their energies agreed within 0.13 meV per atom in nine of ten, but about one magnetic run in fifty ended in another state."}, "notes": ["The hull is built from a list of measured and predicted phases of these elements, in the same method. Most of those were relaxed by a learned potential and then loosely by DFT, which in a few left the potential's cell as it was.", "In our tests the cohesive energies of 22 transition metals missed by 0.4 eV per atom on average, and a compound carries its elements' errors in proportion.", "The states at the Fermi level are averaged over about 0.1 eV.", "A label such as Pd1 counts that element's sites, in the structure's order.", "The formation energy is relative to double hcp La, fcc Pd (ferromagnetic in r²SCAN, unlike the real metal; the moments lower that metal by about 10 meV per Pd atom) and fcc Al.", "Our list of phases has no other structure of this formula, so none was compared."], "caution": "Some of these results are doubtful; see the notes after them.", "structure": {"cell": {"a": 17.356, "b": 4.239, "c": 7.16}, "sites": [["La", "4c", 0.1167, 0.25, 0.0144], ["Pd", "4c", 0.2362, 0.25, 0.5465], ["Pd", "4c", 0.4635, 0.25, 0.8391], ["Al", "4c", 0.0965, 0.25, 0.5016], ["Al", "4c", 0.2977, 0.25, 0.2309], ["Al", "4c", 0.311, 0.25, 0.8497], ["Al", "4c", 0.4585, 0.25, 0.2154]], "relaxed_in": "r²SCAN", "before_relaxation": {"source": "a guess, made by putting other elements into a known structure and scaling its cell", "space_group": "Pnma", "cell": {"a": 17.583, "b": 4.38, "c": 6.677}, "sites": [["La", "4c", 0.1388, 0.25, 0.0125], ["Pd", "4c", 0.2176, 0.25, 0.5272], ["Pd", "4c", 0.4639, 0.25, 0.7564], ["Al", "4c", 0.0727, 0.25, 0.4901], ["Al", "4c", 0.3099, 0.25, 0.224], ["Al", "4c", 0.3165, 0.25, 0.8237], ["Al", "4c", 0.4634, 0.25, 0.3328]]}}, "values": {"formation_energy_eV_per_atom": -0.805, "energy_above_hull_meV_per_atom": 2, "cohesive_energy_eV_per_atom": 4.59, "band_gap_eV": 0.0, "states_at_fermi_level_per_eV_per_atom": 0.36, "unenhanced_sommerfeld_coefficient_mJ_per_K2_per_mol_of_atoms": 0.86, "density_g_per_cm3": 5.8, "volume_Å3_per_atom": 18.82, "magnetic_order": "none", "dimensions_of_bonding": 3, "is_polar": false, "nearest_neighbours_Å": {"Pd–Al": 2.45, "La–Al": 3.28}, "neighbours": {"La": "11 Al at 3.28 to 3.69 Å and 5 Pd (2 at 3.33, 2 at 3.44 and 1 at 3.67 Å)", "Pd1": "7 Al at 2.45 to 2.67 Å and 2 La at 3.33 Å", "Pd2": "7 Al at 2.55 to 2.70 Å, 2 Pd at 3.38 Å and 3 La (2 at 3.44 and 1 at 3.67 Å)", "Al1": "4 Pd (1 at 2.45, 1 at 2.57 and 2 at 2.63 Å), 5 Al (2 at 2.78, 1 at 2.85 and 2 at 2.87 Å) and 2 La at 3.51 and 3.69 Å [2 more Al at 3.25 Å]", "Al2": "3 Pd (1 at 2.50 and 2 at 2.57 Å), 6 Al at 2.74 to 3.25 Å and 3 La (2 at 3.29 and 1 at 3.50 Å)", "Al3": "4 Pd (1 at 2.53, 1 at 2.65 and 2 at 2.67 Å), 5 Al (1 at 2.74, 2 at 2.87 and 2 at 2.96 Å) and 3 La (2 at 3.44 and 1 at 3.57 Å)", "Al4": "3 Pd (2 at 2.55 and 1 at 2.70 Å), 4 Al (2 at 2.78, 1 at 2.79 and 1 at 2.85 Å) and 3 La (2 at 3.28 and 1 at 3.36 Å)"}, "lowest_mixture_of_other_formulas": [{"formula": "LaPd2Al5", "space_group": "Immm", "share_of_atoms": 0.571, "formation_energy_eV_per_atom": -0.754, "structure_is_by_analogy": true}, {"formula": "LaPd2Al3", "space_group": "P6/mmm", "share_of_atoms": 0.429, "formation_energy_eV_per_atom": -0.877, "structure_is_from": "the Materials Project"}], "energy_above_that_mixture_meV_per_atom": 2}, "notes_on_the_results": {"notes": ["DFT reaches this structure both by itself and after a learned potential has taken the relaxation's first steps. No distortion of lower symmetry was looked for, except any that an order of spins or orbitals brings, so the crystal may be unstable against one.", "The crystal's relaxation moved far from the starting structure.", "No lower state came from starting with parallel or opposed spins."]}, "run_times": {"relaxation_and_ground_state": ["The learned potential PET-MAD, first guess at the structure, which DFT may not use (28 atoms): 15 s on 4 vCPUs (Intel Xeon).", "r²SCAN single point, 2 runs (28 atoms, 16 k-points, spin-polarised): 36 to 41 s each on 4 vCPUs (Intel Xeon).", "r²SCAN single point, 12 runs: from 6 s (28 atoms, 80 k-points, light settings) to 1.8 min (56 atoms, 40 k-points, spin-polarised, light settings) on 16 vCPUs, summing to 7.3 min.", "r²SCAN relaxation, 3 runs (28 atoms): from 12 s (30 k-points, 2 steps) to 35 s (84 k-points, 5 steps) on 16 vCPUs (Intel Xeon), summing to 66 s.", "r²SCAN single point with band energies (28 atoms, 100 k-points, bands at 118 k-points): 61 s on 16 vCPUs (Intel Xeon).", "Together these used 2.6 vCPU-hours."]}}